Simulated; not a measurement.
{"formula": "HoH2", "space_group": "Fm-3m", "property": "relaxed structure and formation energy", "method": {"name": "r²SCAN", "program": "our DFT code", "known_error": "On compounds of trivalent lanthanides with 4f in the core in our tests, it missed measured volumes by 1.5% and five formation enthalpies by 0.1 eV per atom on average. Its competing phases and elements may have used one too. Put on one zero, their energies agreed within 0.13 meV per atom in nine of ten, but about one magnetic run in fifty ended in another state."}, "notes": ["A learned potential took the relaxation's first steps, and DFT finished it. No distortion of lower symmetry was looked for, except any that an order of spins or orbitals brings, so the crystal may be unstable against one.", "The hull is built from a list of measured and predicted phases of these elements, in the same method. Most of those were relaxed by a learned potential and then loosely by DFT, which in a few left the potential's cell as it was.", "The states at the Fermi level are averaged over about 0.1 eV.", "The formation energy leaves out zero-point energy, which matters with so much hydrogen.", "Our list of phases has no other structure of this formula, so none was compared.", "Ho is calculated as trivalent, with its 4f electrons held in the core, so their moment and levels are left out. Its PAW file is pslibrary's, regenerated with an added f projector that was set by agreement with VASP."], "values": {"formation_energy_eV_per_atom": -0.802, "energy_above_hull_meV_per_atom": 0, "band_gap_eV": 0.0, "states_at_fermi_level_per_eV_per_atom": 0.2, "unenhanced_sommerfeld_coefficient_mJ_per_K2_per_mol_of_atoms": 0.48, "density_g_per_cm3": 8.17, "volume_Å3_per_atom": 11.31, "magnetic_order_without_4f_moments": "none", "dimensions_of_bonding": 3, "is_polar": false, "nearest_neighbours_Å": {"Ho–H": 2.23}, "neighbours": {"Ho": "8 H at 2.23 Å and 12 Ho at 3.63 Å [HoH₈ cube]", "H": "4 Ho at 2.23 Å"}, "lowest_mixture_of_other_formulas": [{"formula": "Ho10H21", "space_group": "P-1", "share_of_atoms": 0.984, "formation_energy_eV_per_atom": -0.788, "structure_is_by_analogy": true}, {"formula": "Ho", "share_of_atoms": 0.016}], "energy_above_that_mixture_meV_per_atom": -26}, "measured": ["Measured at an unlisted temperature: a = 5.165 Å (Wyckoff, Crystal Structures, volume 1, 1963; COD 9009018). The relaxed volume is 1.5% smaller.", "Measured: density 8.04 g/cm³ (fluorite).", "Measured: formation enthalpy -51.7 kcal/mol (298 K).", "Measured: formation enthalpy -51.7 kcal/mol, or -0.747 eV/atom (298 K).", "Measured: formation enthalpy -54 kcal/mol (from dissociation pressures).", "Measured: volume 11.48 Å³/atom (diffraction)."], "structure": {"cell": {"a": 5.139}, "sites": [["Ho", "4a", 0, 0, 0], ["H", "8c", 0.25, 0.25, 0.25]], "relaxed_in": "r²SCAN", "before_relaxation": {"source": "a measured one from the Crystallography Open Database", "space_group": "Fm-3m", "cell": {"a": 5.165}, "sites": [["Ho", "4a", 0, 0, 0], ["H", "8c", 0.25, 0.25, 0.25]]}}, "notes_on_the_results": {"notes": ["The formation energy is relative to hcp Ho (with weak ferromagnetic 5d moments in r²SCAN; another order or stacking of that metal may lie slightly lower) and H₂ molecules.", "The relaxed crystal is itself among the listed phases, one from the Materials Project, and the Materials Project or the COD lists a sample in its space group.", "Formation energies here have false steps from one lanthanide to the next. The energy above the hull mostly cancels these steps. These calculations overstate the lanthanides' contraction. In our r²SCAN tests against measured cells, insulators' volumes were typically 2% too large with Pr or Nd and 1 to 2% too small with Dy to Tm, against 0.5% too large with Y, La or Lu.", "No lower state came from starting with parallel spins.", "In r²SCAN the crystal came out without moments, but a metal with much Ho can have a lower state with weak 5d moments, as the element has. Its formation energy, and any height above the hull, would then be slightly too high."]}, "run_times": {"relaxation_and_ground_state": ["Our DFT code, r²SCAN single point, 4 runs (3 atoms): from 3 s (7×7×7 k-mesh, spin-polarised) to 4 s (10×10×10 k-mesh, light settings) on 4 vCPUs (AMD EPYC), summing to 13 s.", "Our DFT code, r²SCAN relaxation, 2 runs (3 atoms): 7 s (10×10×10 k-mesh, 7 steps) and 9 s (18×18×18 k-mesh, 6 steps) on 4 vCPUs (AMD EPYC).", "Our DFT code, r²SCAN single point with band energies (3 atoms, 11×11×11 k-mesh, bands at 199 k-points): 6 s on 4 vCPUs (AMD EPYC).", "Together these used 2.3 vCPU-minutes."]}}